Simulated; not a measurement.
{"formula": "C24H16Cl2Cu2N2O2", "space_group": "P-1", "property": "orbital make-up of the electronic states", "method": {"name": "r²SCAN+rVV10, with Löwdin's projections of the states", "program": "our DFT code", "known_error": "In our tests on 61 crystals, our DFT code and VASP agreed within 0.05 eV on a centre and 1 point on a share nine times in ten, but another choice of orbitals often changes a share by 10 to 60% of itself, and typically moves a centre by 0.1 eV, or by 0.3 for an early metal's d and 0.7 for a metal's p."}, "notes": ["Our DFT code projects the states on free atoms' orbitals, made orthogonal by Löwdin's method, and our own script averages over energy, so counts and shares are approximate.", "A shell's centre is the mean energy of the middle 80% of its filled states, over all its element's atoms, and its marks are the means around their 10% and 90% points. Its count includes its share of the bonds, so a formally empty shell has one too.", "Energies are from the valence-band top, and states are counted down to −12 eV. A shell may have gaps between its marks, so its centre is a mean and needn't be a level. Weight in a distant band can pull a mark far out, and the centre too.", "The shares of the highest filled and the lowest empty state are means over any states that are degenerate with them. Those within 0.3 eV can differ, since a flatter band nearby can outweigh that state.", "The rest of the states lies in shells that aren't named, such as most elements' outer s, or in no orbital, as between the atoms. Most metals' empty p shells aren't projected on, so their neighbours' counts and shares take in part of that weight.", "The remaining notes are on the crystal's structure and ground state.", "r²SCAN binds monovalent Cu in halides too weakly against divalent Cu and the metal, by 0.3 to 0.5 eV for each Cu atom in our tests against measurement. So it makes the real CuCl, CuBr and CuI unstable, and halides with less Cu too stable.", "r²SCAN+rVV10 puts Cu's and Ag's filled d levels too high, so such a compound's gap is typically 0.6 to 1.1 eV too narrow, and can close."], "caution": "Some of these results are doubtful; see the notes after them.", "structure": {"cell": {"a": 3.651, "b": 11.384, "c": 11.663, "alpha": 88.76, "beta": 80.56, "gamma": 86.59}, "sites": [["N", "2i", 0.044, 0.2911, 0.1251], ["H", "2i", 0.1104, 0.4172, 0.6368], ["H", "2i", 0.1476, 0.9464, 0.1917], ["H", "2i", 0.1794, 0.238, 0.7538], ["H", "2i", 0.1954, 0.9359, 0.5452], ["H", "2i", 0.2623, 0.573, 0.7688], ["H", "2i", 0.39, 0.4231, 0.4286], ["H", "2i", 0.4747, 0.7916, 0.0653], ["H", "2i", 0.4798, 0.9413, 0.3386], ["Cu", "2i", 0.1553, 0.3894, 0.9884], ["C", "2i", 0.1161, 0.1787, 0.147], ["C", "2i", 0.1613, 0.6639, 0.7739], ["C", "2i", 0.2073, 0.7512, 0.6922], ["C", "2i", 0.2662, 0.3406, 0.5965], ["C", "2i", 0.3055, 0.9701, 0.1084], ["C", "2i", 0.3026, 0.2385, 0.6627], ["C", "2i", 0.3131, 0.0887, 0.0727], ["C", "2i", 0.3482, 0.8587, 0.5055], ["C", "2i", 0.381, 0.7562, 0.5721], ["C", "2i", 0.4218, 0.3436, 0.48], ["C", "2i", 0.4894, 0.8829, 0.037], ["C", "2i", 0.5066, 0.861, 0.389], ["O", "2i", 0.0308, 0.8517, 0.7427], ["Cl", "2i", 0.2892, 0.5774, 0.1262]], "relaxed_in": "r²SCAN+rVV10", "starting_structure": "a measured one from the Crystallography Open Database"}, "values": {"filled_shells": {"N 2p": {"electrons_per_atom": 3.4, "centre_eV": -6.14, "lower_mark_eV": -10.2, "upper_mark_eV": -3.6}, "H 1s": {"electrons_per_atom": 0.7, "centre_eV": -7.17, "lower_mark_eV": -10.9, "upper_mark_eV": -4.5}, "Cu 3d": {"electrons_per_atom": 9.8, "centre_eV": -1.01, "lower_mark_eV": -3.0, "upper_mark_eV": -0.3}, "C 2p": {"electrons_per_atom": 2.6, "centre_eV": -6.09, "lower_mark_eV": -10.3, "upper_mark_eV": -2.3}, "O 2p": {"electrons_per_atom": 3.8, "centre_eV": -7.11, "lower_mark_eV": -10.6, "upper_mark_eV": -4.6}, "Cl 3p": {"electrons_per_atom": 5.6, "centre_eV": -3.95, "lower_mark_eV": -5.2, "upper_mark_eV": -1.3}}, "shares_within_0.3_eV_of_the_valence_band_top_percent": {"Cu 3d": 73, "Cl 3p": 17, "C 2p": 3, "N 2p": 2, "O 2p": 1, "the rest": 3}, "shares_within_0.3_eV_of_the_conduction_band_bottom_percent": {"C 2p": 70, "N 2p": 13, "O 2p": 8, "Cu 3d": 4, "Cl 3p": 1, "the rest": 3}, "shares_of_the_highest_filled_state_percent": {"Cu 3d": 70, "Cl 3p": 22, "C 2p": 4, "N 2p": 1, "the rest": 2}, "shares_of_the_lowest_empty_state_percent": {"C 2p": 68, "N 2p": 13, "O 2p": 10, "Cu 3d": 4, "Cl 3p": 1, "the rest": 4}}, "ground_state": {"method": "r²SCAN+rVV10", "program": "our DFT code", "energy_above_hull_meV_per_atom": 236, "magnetic_order": "none"}, "notes_on_the_results": {"notes": ["What a shell has below the lowest energy that is counted, as in the 2s bands of N, O and F, is left out, so its count can be short. That limit may run through a band here, so the marks and centres of N 2p, H 1s, C 2p and O 2p may depend on it."]}, "run_times": {"this_property": ["Our DFT code, r²SCAN+rVV10 single point with density of states (48 atoms, 72 k-points, 375-point k-mesh for the density of states): 99 s on 16 vCPUs (AMD EPYC)."]}}